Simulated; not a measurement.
{"material": "amorphous Nb₀.₅Si₀.₅O₁.₉₃N₀.₂₁ on GaN", "family": "amorphous insulators on GaN and silicon carbide", "design": {"channel": "GaN", "host": "Si", "guest": "Nb", "share": 0.5, "nitrogen": 0.1}, "what": "one cell of amorphous Nb₀.₅Si₀.₅O₁.₉₃N₀.₂₁", "formula": "Nb17N7O66Si17", "method": "Quenched from the melt with the learned potential PET-MAD, which also gave the vibrations, and relaxed with its cell in r²SCAN (our DFT code). The gap with vibrations is from one snapshot, so its difference from the gap at rest is noisy. A gap is at Γ. It passes over one filled level for every 20 anions, and up to as many empty ones that are spread over fewer than ten atoms. The optical permittivity is from r²SCAN in VASP.", "check_against_measurements": {"summary": "Barriers for holes were compared with 18 photoemission values from three groups, mostly of simple oxides on GaN. A change of insulator within one group's values was 0.63 eV off, against 1.03 eV for predicting no change, but among the metal oxides alone it was hardly better than predicting no change. Barriers for electrons failed the same check (1.6 eV off, no better than no change), and oxynitrides, the interface's own dipole and the other properties are unchecked.", "properties": {"barrier for holes": {"bar": "missed, with an error in a change of 0.63 eV, where 0.5 was allowed and predicting no change gives 1.03", "least_change_taken_as_resolved": "0.65 eV"}}, "failed": {"barrier for electrons": "an error in a change of 1.63 eV, against a bar of 0.50 and 1.60 for predicting no change"}}, "known_limit": "Against 12 measured cases on GaN and SiC, ten of this method's conduction edges were within about 0.8 eV, as often high as low. MgO's was about 3 eV too low, and that of an oxide of Al and Ti 1.5 eV too high. So a change in the barrier for electrons between insulators was no better than predicting none.", "caveats": ["By our own rule, a cell is partly crystallised if its cations' strongest Bragg peak is over half a perfect crystal's. Glassy ones have 0.15 to 0.4 of it, and some lie between.", "The hybrid's gaps of these glasses can miss those of real films by about 2 eV either way. Silica's is 9.9 eV against a measured 8.9 (Afanas'ev and Stesmans, 2000), and MgO's barriers on GaN are 2.3 eV for holes and 0.1 for electrons, against a measured 1.2 and 2.8 (Supardan and colleagues, 2019)."], "quench_ps": 14.1, "partly_crystallised": false, "gap_ev": {"r2scan": 3.615, "hse06": 4.585, "dielectric_dependent_pbe0": 6.036, "dielectric_dependent_pbe0_with_vibrations": 5.859}, "cations": {"Nb": {"anions_around": 5.059, "median_bond_angstrom": 1.933}, "Si": {"anions_around": 4.059, "median_bond_angstrom": 1.631}}, "largest_force_left_ev_angstrom": 0.109, "structure_from_learned_potential": {"lattice_angstrom": [[12.076, 0.0, 0.0], [0.0, 12.076, 0.0], [0.0, 0.0, 12.076]], "sites_fractional": [["O", 0.1181, 0.5811, 0.689], ["O", 0.5941, 0.4948, 0.4653], ["O", 0.9056, 0.0232, 0.179], ["O", 0.2201, 0.7445, 0.6164], ["O", 0.6152, 0.7155, 0.3393], ["O", 0.4627, 0.0681, 0.0427], ["O", 0.2484, 0.7243, 0.8437], ["O", 0.7123, 0.8359, 0.1875], ["Si", 0.5499, 0.7179, 0.6693], ["O", 0.4531, 0.6411, 0.9626], ["Si", 0.6735, 0.4659, 0.9388], ["O", 0.7454, 0.1992, 0.8116], ["N", 0.908, 0.6715, 0.3196], ["Si", 0.7816, 0.6604, 0.6308], ["Si", 0.2886, 0.3782, 0.3188], ["O", 0.1853, 0.3239, 0.6756], ["Nb", 0.5693, 0.9638, 0.96], ["O", 0.5083, 0.8865, 0.2407], ["O", 0.3562, 0.2811, 0.8086], ["O", 0.5354, 0.719, 0.5365], ["Nb", 0.5698, 0.3744, 0.3965], ["Nb", 0.2946, 0.9904, 0.0345], ["Si", 0.9551, 0.0126, 0.3109], ["O", 0.0548, 0.5321, 0.1852], ["O", 0.9984, 0.7824, 0.5306], ["N", 0.5082, 0.1014, 0.6719], ["Nb", 0.9765, 0.53, 0.3282], ["O", 0.5818, 0.2581, 0.5031], ["O", 0.2192, 0.5996, 0.0617], ["N", 0.0828, 0.5637, 0.4365], ["Nb", 0.2879, 0.6136, 0.7143], ["O", 0.2615, 0.9812, 0.2003], ["O", 0.9756, 0.2787, 0.7692], ["O", 0.8795, 0.7107, 0.7075], ["Si", 0.5941, 0.7815, 0.2268], ["O", 0.9975, 0.3506, 0.2877], ["Nb", 0.7518, 0.987, 0.1918], ["N", 0.6648, 0.0697, 0.2905], ["O", 0.2558, 0.8765, 0.4312], ["Nb", 0.0361, 0.7264, 0.6783], ["O", 0.599, 0.2364, 0.1164], ["O", 0.151, 0.9519, 0.6031], ["O", 0.2506, 0.2732, 0.2411], ["Si", 0.1694, 0.0826, 0.5851], ["Si", 0.8741, 0.4266, 0.5463], ["Nb", 0.5363, 0.0099, 0.3467], ["Nb", 0.9583, 0.2216, 0.2315], ["O", 0.8186, 0.2513, 0.1592], ["O", 0.605, 0.9027, 0.4433], ["O", 0.7732, 0.4359, 0.8528], ["Si", 0.0534, 0.2821, 0.6599], ["O", 0.0444, 0.9116, 0.3492], ["Nb", 0.1476, 0.4729, 0.54], ["Si", 0.7017, 0.3174, 0.1518], ["O", 0.2599, 0.488, 0.246], ["O", 0.6865, 0.0186, 0.054], ["O", 0.6693, 0.367, 0.2722], ["O", 0.0667, 0.2164, 0.1131], ["N", 0.5499, 0.4235, 0.8849], ["O", 0.4602, 0.087, 0.462], ["O", 0.2585, 0.1233, 0.6794], ["O", 0.1852, 0.3856, 0.0676], ["Si", 0.1924, 0.2591, 0.1179], ["Nb", 0.3063, 0.6945, 0.9759], ["O", 0.4219, 0.3713, 0.3368], ["O", 0.6641, 0.6515, 0.697], ["O", 0.5639, 0.8445, 0.7093], ["O", 0.2982, 0.5162, 0.5981], ["O", 0.8465, 0.9269, 0.3484], ["O", 0.7063, 0.412, 0.058], ["Nb", 0.8177, 0.3105, 0.7663], ["Si", 0.25, 0.8653, 0.5672], ["O", 0.4089, 0.346, 0.0538], ["O", 0.3619, 0.9096, 0.6262], ["O", 0.4447, 0.1348, 0.2565], ["O", 0.28, 0.1689, 0.064], ["N", 0.7622, 0.7427, 0.5123], ["O", 0.8321, 0.5387, 0.606], ["O", 0.5951, 0.8086, 0.9623], ["Si", 0.176, 0.4999, 0.1409], ["O", 0.8635, 0.4503, 0.4156], ["O", 0.3202, 0.8282, 0.0485], ["Nb", 0.4669, 0.9699, 0.7281], ["O", 0.0614, 0.82, 0.7795], ["Si", 0.6315, 0.7707, 0.4605], ["O", 0.6174, 0.0077, 0.8334], ["O", 0.559, 0.6894, 0.1376], ["O", 0.4367, 0.6638, 0.7164], ["O", 0.2119, 0.0943, 0.4557], ["O", 0.906, 0.1336, 0.3568], ["Si", 0.3017, 0.2507, 0.69], ["Nb", 0.1884, 0.9896, 0.3367], ["Si", 0.4872, 0.1783, 0.5586], ["Nb", 0.894, 0.7871, 0.4178], ["O", 0.3871, 0.2677, 0.5879], ["Nb", 0.4481, 0.2004, 0.123], ["O", 0.2224, 0.3786, 0.4346], ["O", 0.3124, 0.5171, 0.8433], ["O", 0.4111, 0.9589, 0.8856], ["O", 0.8002, 0.3305, 0.6089], ["O", 0.0758, 0.0889, 0.2767], ["O", 0.6669, 0.5991, 0.9622], ["Nb", 0.4057, 0.3988, 0.9047], ["O", 0.0605, 0.1594, 0.6042], ["Si", 0.5741, 0.6834, 0.0049], ["N", 0.0098, 0.388, 0.5767], ["O", 0.1774, 0.9936, 0.9589]]}, "structure_after_r2scan": {"lattice_angstrom": [[11.898, 0.46, -0.442], [0.46, 12.463, 0.016], [-0.442, 0.016, 12.128]], "sites_fractional": [["O", 0.118, 0.5951, 0.6901], ["O", 0.6295, 0.4542, 0.4623], ["O", 0.9032, 0.0176, 0.1842], ["O", 0.2115, 0.7579, 0.629], ["O", 0.5765, 0.6977, 0.3266], ["O", 0.4807, 0.0507, 0.1162], ["O", 0.2499, 0.72, 0.8629], ["O", 0.7288, 0.8195, 0.2572], ["Si", 0.5428, 0.7182, 0.6619], ["O", 0.4404, 0.6431, 0.0167], ["Si", 0.6755, 0.4642, 0.9241], ["O", 0.7746, 0.2107, 0.7917], ["N", 0.9001, 0.6713, 0.3163], ["Si", 0.771, 0.6621, 0.6159], ["Si", 0.2872, 0.3927, 0.3307], ["O", 0.2016, 0.3249, 0.6671], ["Nb", 0.5348, 0.9414, 0.9975], ["O", 0.521, 0.8606, 0.178], ["O", 0.3937, 0.2688, 0.7773], ["O", 0.5067, 0.7261, 0.5298], ["Nb", 0.5741, 0.3576, 0.3792], ["Nb", 0.2762, 0.9952, 0.0768], ["Si", 0.975, 0.0113, 0.3101], ["O", 0.0329, 0.521, 0.1766], ["O", 0.9722, 0.782, 0.52], ["N", 0.5237, 0.0645, 0.6153], ["Nb", 0.9705, 0.5309, 0.3219], ["O", 0.5791, 0.231, 0.4721], ["O", 0.1948, 0.5982, 0.0639], ["N", 0.0796, 0.5672, 0.4332], ["Nb", 0.2878, 0.626, 0.7226], ["O", 0.3184, 0.9854, 0.2464], ["O", 0.9976, 0.3045, 0.7708], ["O", 0.8658, 0.7166, 0.696], ["Si", 0.6113, 0.7614, 0.2201], ["O", 0.0146, 0.3447, 0.3085], ["Nb", 0.7589, 0.9661, 0.2066], ["N", 0.6478, 0.0468, 0.2782], ["O", 0.274, 0.8903, 0.4672], ["Nb", 0.0217, 0.7323, 0.6719], ["O", 0.6261, 0.231, 0.08], ["O", 0.143, 0.9667, 0.6169], ["O", 0.2534, 0.2868, 0.2598], ["Si", 0.1635, 0.0909, 0.5975], ["Si", 0.8756, 0.4362, 0.5344], ["Nb", 0.5076, 0.9942, 0.295], ["Nb", 0.9772, 0.2259, 0.2426], ["O", 0.8356, 0.2627, 0.1626], ["O", 0.5556, 0.8869, 0.4029], ["O", 0.7796, 0.4399, 0.846], ["Si", 0.0646, 0.2993, 0.6593], ["O", 0.0766, 0.9203, 0.3592], ["Nb", 0.151, 0.4836, 0.5437], ["Si", 0.7095, 0.3191, 0.1357], ["O", 0.2428, 0.4965, 0.2539], ["O", 0.6871, 0.9562, 0.0642], ["O", 0.6611, 0.3615, 0.25], ["O", 0.0756, 0.2294, 0.1238], ["N", 0.5576, 0.4132, 0.868], ["O", 0.4397, 0.0863, 0.4036], ["O", 0.2689, 0.1232, 0.6829], ["O", 0.1885, 0.3876, 0.0748], ["Si", 0.2018, 0.2674, 0.1326], ["Nb", 0.2859, 0.6999, 0.0084], ["O", 0.4193, 0.4066, 0.3602], ["O", 0.6584, 0.6417, 0.6792], ["O", 0.5789, 0.838, 0.6993], ["O", 0.3011, 0.5326, 0.6066], ["O", 0.8695, 0.9325, 0.3531], ["O", 0.7116, 0.4172, 0.048], ["Nb", 0.8335, 0.3242, 0.7557], ["Si", 0.2459, 0.8753, 0.5962], ["O", 0.4108, 0.3337, 0.0218], ["O", 0.3541, 0.9083, 0.6754], ["O", 0.4799, 0.2397, 0.2451], ["O", 0.2909, 0.1722, 0.0861], ["N", 0.7318, 0.7414, 0.4976], ["O", 0.8349, 0.5476, 0.5912], ["O", 0.5572, 0.7966, 0.9523], ["Si", 0.1607, 0.5, 0.1406], ["O", 0.8626, 0.4571, 0.4025], ["O", 0.2718, 0.8256, 0.0841], ["Nb", 0.4922, 0.9692, 0.7154], ["O", 0.0466, 0.8244, 0.7712], ["Si", 0.5935, 0.7615, 0.4431], ["O", 0.5476, 0.0131, 0.8661], ["O", 0.6347, 0.6772, 0.1238], ["O", 0.4368, 0.6782, 0.7225], ["O", 0.2025, 0.1038, 0.4718], ["O", 0.9341, 0.1305, 0.3601], ["Si", 0.3171, 0.2407, 0.669], ["Nb", 0.2112, 0.998, 0.3608], ["Si", 0.485, 0.1556, 0.5125], ["Nb", 0.8599, 0.7839, 0.4065], ["O", 0.3849, 0.2388, 0.5588], ["Nb", 0.4737, 0.2095, 0.1069], ["O", 0.2284, 0.3901, 0.4463], ["O", 0.3231, 0.5154, 0.8348], ["O", 0.3716, 0.9564, 0.962], ["O", 0.8126, 0.3431, 0.5976], ["O", 0.0963, 0.0805, 0.2654], ["O", 0.6446, 0.5938, 0.9309], ["Nb", 0.415, 0.3871, 0.876], ["O", 0.0587, 0.1767, 0.6141], ["Si", 0.5694, 0.6741, 0.0027], ["N", 0.0167, 0.4022, 0.5734], ["O", 0.1407, 0.0123, 0.0249]]}, "run_times": ["r²SCAN and HSE06 on the channel's crystal in our DFT code (4 atoms): 11 s on 16 vCPUs (Intel Xeon).", "melt, quench and vibrations of the glass with PET-MAD, 6 runs (107 atoms): 1,673 to 2,183 s each on 4 vCPUs (AMD EPYC).", "r²SCAN relaxation of the glass in our DFT code, 6 runs (107 atoms): 275 to 1,195 s each on 16 vCPUs (Intel Xeon).", "levels of the glass in our DFT code, once with HSE06 and twice with dielectric-dependent PBE0, 6 runs (107 atoms): 284 to 1,560 s each on 16 vCPUs (Intel Xeon).", "melt and quench of the insulator on the channel with PET-MAD, 10 runs (290 atoms): 813 to 2,011 s each on 16 vCPUs (AMD EPYC, Intel Xeon).", "r²SCAN relaxation of the stack in our DFT code, 10 runs (380 atoms): 601 to 1,205 s each on 16 vCPUs (Intel Xeon)."]}